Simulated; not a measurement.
{"formula": "MnO2", "space_group": "P4_2/mnm", "property": "surface energy and band edges", "of": {"face": "(1 0 0)", "termination": "O, with Mn at 0.86 Å beneath it as cut"}, "method": {"name": "r²SCAN+U (U = 1.7 eV on Mn) on a slab, with HSE06 for the band edges that are marked so", "program": "dft", "known_error": "Magnets with a gap are untested, and on ten faces of other crystals ionisation energies were on average 0.8 eV too low in r²SCAN and 0.4 eV off in HSE06, and up to 1.7 and 1.1 too low. No slab in those tests had a U."}, "notes": ["Those differ slightly, which adds to the error of any difference between the runs, and can by itself fail a check.", "The slab was started in the crystal's magnetic order, and no other was tried at the face.", "The band edges are the crystal's own, and leave out the face's states in the gap.", "The moments are sizes, for each element's outermost atoms, however deep those lie. Each is within a sphere whose radius is about 0.4 of its atom's shortest bond, so a change in that bond at the face changes the value by that alone.", "The cut breaks 15.8 Mn–O (1.89 Å) bonds per nm², for the two new faces together.", "With a U, the d or f electrons at a face may have several states, and no other was sought.", "The slab is bare and stoichiometric. A learned potential (PET-OMat) chose its cut and starting positions, from which r²SCAN+U relaxed it, with its middle held. A reconstruction may have been missed.", "The remaining notes are on the crystal's structure and ground state.", "In our tests on oxides, the gap in r²SCAN with a U missed measured ones by 0.5 eV on average, and was about as often too wide as too narrow.", "r²SCAN+U can choose the wrong magnetic order, or give one to a crystal that really has none."], "structure": {"cell": {"a": 4.387, "c": 2.88}, "sites": [["Mn", "2a", 0, 0, 0], ["O", "4f", 0.3052, 0.3052, 0]], "relaxed_in": "r²SCAN+U (U = 1.7 eV on Mn)", "starting_structure": "a measured one from the Crystallography Open Database", "slab": {"atoms": 36, "thickness_A": 26.3, "surface_cell": {"a": 2.88, "b": 4.39, "gamma": 90.0}}}, "values": {"surface_energy_J_per_m2": 1.51, "ionisation_energy_eV": 7.77, "electron_affinity_eV": 7.05, "ionisation_energy_hse06_eV": 8.66, "electron_affinity_hse06_eV": 6.9, "gap_at_face_eV": 0.53, "filled_surface_states_above_valence_top_eV": 0.19, "tensile_surface_stress_averaged_over_directions_N_per_m": 1.6, "outer_atoms_move_out_from_slab_middle_A": {"O": 0.04}, "moment_within_spheres_of_topmost_atoms_μB": {"Mn": 2.55}, "their_moment_within_spheres_in_the_crystal_μB": {"Mn": 2.52}}, "measured": ["Measured on MnO2 (β, P42/mnm): electron affinity 5.29 eV (pyrolytic, n-type, high vacuum after heat treatment).", "Measured on MnO2 (β, P42/mnm): electron affinity 5.29 eV (pyrolytic, high vacuum after heat treatment)."], "ground_state": {"method": "r²SCAN+U", "program": "dft", "energy_above_hull_meV_per_atom": 0, "magnetic_order": "antiferromagnetic"}, "run_times": {"this_property": ["The learned potential PET-OMat, first guess at the structure, which DFT may not use (6 atoms): 10 s on 4 vCPUs (Intel Xeon).", "The learned potential PET-OMat, screening and relaxations of candidate slabs, 3 runs (at most 96 atoms): from 30 s (1 face) to 3.8 min (13 faces) on 16 vCPUs, summing to 6.8 min.", "r²SCAN+U relaxation in a fixed cell, with its SCF unconverged (24 atoms, 32 k-points, spin-polarised, cell with vacuum, 2 steps): 3.9 min on 16 vCPUs (AMD EPYC).", "r²SCAN+U relaxation in a fixed cell (24 atoms, 32 k-points, spin-polarised, cell with vacuum, 7 steps): 13 min on 16 vCPUs (AMD EPYC).", "r²SCAN+U relaxation in a fixed cell, 7 runs (spin-polarised, cell with vacuum): from 39 s (24 atoms, 78 k-points, 4 steps) to 7.5 min (108 atoms, 28 k-points, 7 steps) on 16 vCPUs (AMD EPYC), summing to 17 min.", "r²SCAN+U single point, 12 runs (spin-polarised): from 21 s (6 atoms, 3,876 k-points) to 6.2 min (108 atoms, 60 k-points, cell with vacuum) on 16 vCPUs (AMD EPYC), summing to 23 min.", "r²SCAN+U single point, 4 runs (spin-polarised): from 14 s (6 atoms, 540 k-points) to 43 s (24 atoms, 24 k-points, cell with vacuum) on 4 vCPUs (AMD EPYC), summing to 1.7 min.", "HSE06 single point with band energies (6 atoms, 175 k-points, bands at 4 k-points, spin-polarised): 10 s on 16 vCPUs (AMD EPYC).", "r²SCAN+U single point with band energies, 2 runs (6 atoms, bands at 1 k-point, spin-polarised): 7 s (175 k-points) and 10 s (490 k-points) on 4 vCPUs (AMD EPYC).", "r²SCAN+U single point with band energies (36 atoms, 70 k-points, bands at 51 k-points, spin-polarised, cell with vacuum): 2.2 min on 16 vCPUs (AMD EPYC).", "HSE06 single point, 2 runs (24 atoms, spin-polarised, cell with vacuum): 12 min (24 k-points) and 16 min (28 k-points) on 16 vCPUs (AMD EPYC).", "HSE06 single point (72 atoms, 12 k-points, spin-polarised, cell with vacuum): 3.4 h on 32 vCPUs (AMD EPYC).", "Together these used 135 vCPU-hours.", "These runs were for 4 cuts of its faces together."]}}